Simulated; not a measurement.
{"series": "Ru(acac)2(CO)* → Ru(acac)(CO)* + acac* (acac is acetylacetonate, C5H7O2), on the clean faces of conductors", "what_changes": "the face", "about": "These values are gathered from the members' own records, and the series may have further members that aren't given here. A pair of members is compared in the methods that have both. The methods disagree on it if two put it in opposite orders, each by more than any stated margin, and it's otherwise too close to tell if one is within that margin. Signs are counted likewise. A percentage is null where the mean size is within the margin. Agreement between methods doesn't show that they're right.", "quantities": [{"quantity": "the reaction's energy, in eV", "methods_and_checks": ["Plane-wave PAW DFT. rev-vdW-DF2 made the structures and vibrations, from starts that learned potentials proposed, and r²SCAN+rVV10, optB88-vdW and RPBE are single points on those structures. optB88-vdW is close kin to rev-vdW-DF2, so their agreement shows little, and RPBE has no dispersion, so it binds large fragments too weakly. A star marks what is adsorbed. Each fragment is alone in its cell on a clean face, where a film that grows is crowded and rough. Energies are electronic, with no zero-point energy unless they say so. Against 9 binding energies of H, O and small molecules on Ru, Rh and Ir, derived from measurements, the mean absolute error was 0.33 eV (29% of the mean size) in rev-vdW-DF2, 0.49 (43%) in r²SCAN+rVV10, 0.33 (29%) in optB88-vdW and 0.29 (25%) in RPBE. In rev-vdW-DF2, all of them were too strong. RPBE's error is mostly that of NH₃ and two alkanes, which it binds too weakly or not at all. In rev-vdW-DF2, 7 differences between them of over 0.2 eV (0.61 on average) were 25% off, and 100% had the right sign. So rev-vdW-DF2 missed our pass mark (0.2 eV and 25%, with differences under 50% off and 85% right in sign). Trends between faces are barely tested. No measured case had a halogen, a precursor or a large ligand, or was on Mo or a compound. In all 26 whole reactions that were checked against tabulated enthalpies (of metal halides, carbonyls and RuO₄), all four methods put the way from the gaseous precursor to the film too far uphill, by a mean 1.6 to 1.9 eV a molecule (47% to 57% of the mean size). Their spread doesn't show this error, and how it's shared among the steps is unknown."], "members": [{"member": "CsCl-type RuSi(110)", "rev-vdW-DF2": -0.33, "r²SCAN+rVV10": -0.29, "optB88-vdW": -0.29, "RPBE": -0.09}, {"member": "Ru(0001)", "rev-vdW-DF2": -0.18, "r²SCAN+rVV10": 0.02, "optB88-vdW": -0.23, "RPBE": -1.04}, {"member": "Ru(10-11)", "rev-vdW-DF2": -0.79, "r²SCAN+rVV10": -0.83, "optB88-vdW": -0.57, "RPBE": -0.76}, {"member": "Ru(10-15)", "rev-vdW-DF2": -0.91, "r²SCAN+rVV10": -0.96, "optB88-vdW": -0.8, "RPBE": -1.09}, {"member": "RuAl(100)", "rev-vdW-DF2": -0.2, "r²SCAN+rVV10": 0.04, "optB88-vdW": -0.17, "RPBE": -0.14}, {"member": "RuAl(110)", "rev-vdW-DF2": -0.56, "r²SCAN+rVV10": -0.53, "optB88-vdW": -0.45, "RPBE": -0.52}], "agreement": {"margin": 0.05, "all methods but RPBE": {"on_each_member's_sign": {"agree": 4, "disagree": 0, "too_close_to_tell": 2}, "on_each_pair's_order": {"agree": 14, "disagree": 0, "too_close_to_tell": 1}}, "all methods": {"on_each_member's_sign": {"agree": 4, "disagree": 0, "too_close_to_tell": 2}, "on_each_pair's_order": {"agree": 9, "disagree": 3, "too_close_to_tell": 3}}, "r²SCAN+rVV10 against rev-vdW-DF2": {"on_each_member's_sign": {"agree": 4, "disagree": 0, "too_close_to_tell": 2}, "on_each_pair's_order": {"agree": 14, "disagree": 0, "too_close_to_tell": 1}, "mean_difference": 0.07, "mean_absolute_difference_as_percent_of_the_mean_size": 20.2, "mean_absolute_difference_in_changes_between_members_as_percent_of_their_mean_size": 38.6}, "optB88-vdW against rev-vdW-DF2": {"on_each_member's_sign": {"agree": 6, "disagree": 0}, "on_each_pair's_order": {"agree": 14, "disagree": 0, "too_close_to_tell": 1}, "mean_difference": 0.0767, "mean_absolute_difference_as_percent_of_the_mean_size": 18.9, "mean_absolute_difference_in_changes_between_members_as_percent_of_their_mean_size": 29.4}, "RPBE against rev-vdW-DF2": {"on_each_member's_sign": {"agree": 6, "disagree": 0}, "on_each_pair's_order": {"agree": 9, "disagree": 3, "too_close_to_tell": 3}, "mean_difference": -0.112, "mean_absolute_difference_as_percent_of_the_mean_size": 47.5, "mean_absolute_difference_in_changes_between_members_as_percent_of_their_mean_size": 110.3}}}, {"quantity": "the barrier, as the rise from the reactants to the highest of them, the top and the products, in eV", "methods_and_checks": ["Plane-wave PAW DFT. rev-vdW-DF2 made the structures and vibrations, from starts that learned potentials proposed, and r²SCAN+rVV10, optB88-vdW and RPBE are single points on those structures. optB88-vdW is close kin to rev-vdW-DF2, so their agreement shows little, and RPBE has no dispersion, so it binds large fragments too weakly. A star marks what is adsorbed. Each fragment is alone in its cell on a clean face, where a film that grows is crowded and rough. Energies are electronic, with no zero-point energy unless they say so. Against 15 barriers of small molecules on Ru, Rh, Ir and NiAl, derived from measurements (three are those of functionals that match molecular beams, one of them RPBE), the mean absolute error was 0.41 eV (46% of the mean size) in rev-vdW-DF2, 0.50 (55%) in r²SCAN+rVV10, 0.35 (39%) in optB88-vdW and 0.16 (18%) in RPBE. On average rev-vdW-DF2 put the 7 from the gas 0.56 eV (77%) too low, the 5 splittings on the surface 0.29 eV (31%) too low and the 3 recombinations 0.28 eV (22%) too high. In rev-vdW-DF2, 29 differences between them of over 0.2 eV (0.87 on average) were 58% off, and 86% had the right sign. So rev-vdW-DF2 missed our pass mark (0.2 eV and 25%, with differences under 50% off and 85% right in sign). RPBE met it. Trends between faces are barely tested. No measured case had a halogen, a precursor or a large ligand, or was on Mo or a silicide. In all 26 whole reactions that were checked against tabulated enthalpies (of metal halides, carbonyls and RuO₄), all four methods put the way from the gaseous precursor to the film too far uphill, by a mean 1.6 to 1.9 eV a molecule (47% to 57% of the mean size). Their spread doesn't show this error, and how it's shared among the steps is unknown."], "members": [{"member": "CsCl-type RuSi(110)", "rev-vdW-DF2": 0.38, "r²SCAN+rVV10": 0.51, "optB88-vdW": 0.32, "RPBE": 0.47}, {"member": "Ru(0001)", "rev-vdW-DF2": 0.48, "r²SCAN+rVV10": 0.55, "optB88-vdW": 0.45, "RPBE": 0.22}, {"member": "Ru(10-11)", "rev-vdW-DF2": 0.54, "r²SCAN+rVV10": 0.63, "optB88-vdW": 0.51, "RPBE": 0.27}, {"member": "Ru(10-15)", "rev-vdW-DF2": 0.33, "r²SCAN+rVV10": 0.4, "optB88-vdW": 0.3, "RPBE": 0.2}, {"member": "RuAl(100)", "note": "In DFT a rough band between a minimum of the reactants and one of the products showed no saddle above both, so the top is the highest minimum on it.", "rev-vdW-DF2": 0.35, "r²SCAN+rVV10": 0.47, "optB88-vdW": 0.4, "RPBE": 0.71}, {"member": "RuAl(110)", "rev-vdW-DF2": 0.26, "r²SCAN+rVV10": 0.36, "optB88-vdW": 0.25, "RPBE": 0.19}], "agreement": {"margin": 0.05, "all methods but RPBE": {"on_each_member's_sign": {"agree": 6, "disagree": 0}, "on_each_pair's_order": {"agree": 9, "disagree": 0, "too_close_to_tell": 6}}, "all methods": {"on_each_member's_sign": {"agree": 6, "disagree": 0}, "on_each_pair's_order": {"agree": 4, "disagree": 4, "too_close_to_tell": 7}}, "r²SCAN+rVV10 against rev-vdW-DF2": {"on_each_member's_sign": {"agree": 6, "disagree": 0}, "on_each_pair's_order": {"agree": 10, "disagree": 0, "too_close_to_tell": 5}, "mean_difference": 0.0967, "mean_absolute_difference_as_percent_of_the_mean_size": 24.8, "mean_absolute_difference_in_changes_between_members_as_percent_of_their_mean_size": 24.5}, "optB88-vdW against rev-vdW-DF2": {"on_each_member's_sign": {"agree": 6, "disagree": 0}, "on_each_pair's_order": {"agree": 10, "disagree": 0, "too_close_to_tell": 5}, "mean_difference": -0.0183, "mean_absolute_difference_as_percent_of_the_mean_size": 9.0, "mean_absolute_difference_in_changes_between_members_as_percent_of_their_mean_size": 32.4}, "RPBE against rev-vdW-DF2": {"on_each_member's_sign": {"agree": 6, "disagree": 0}, "on_each_pair's_order": {"agree": 4, "disagree": 4, "too_close_to_tell": 7}, "mean_difference": -0.0467, "mean_absolute_difference_as_percent_of_the_mean_size": 50.4, "mean_absolute_difference_in_changes_between_members_as_percent_of_their_mean_size": 226.6}}}]}